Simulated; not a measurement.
{"material": "amorphous Si₈₂Zn₁₈ oxide", "nominal_atomic_percent": {"O": 64.54, "Si": 29.08, "Zn": 6.38}, "how_its_cells_were_made": "The learned potential PET-MAD-S 1.6 cooled 6 melts of about 100 atoms (starting temperature 4100 to 4400 K) at 91 to 98 K/ps, with its pressure corrected to DFT's, to 45% of their starting temperature, and then to 300 K in a few ps. VASP, in r²SCAN+rVV10 without spin, then relaxed each glass's atoms and volume at 0 K. Springs kept the hot anions from pairing. So fast a quench leaves more disorder than a real glass has, and the composition may really crystallise or unmix.", "cells": 6, "density": {"method": "The volume that VASP's r²SCAN+rVV10 gave after the learned potential's quench.", "known_error": "It was 4% from the measured density (root mean square) in 45 oxide glasses and dense films.", "g_per_cm3": 2.58}, "thermal_conductivity": {"method": "Calculated by the harmonic theory of Allen and Feldman, in r²SCAN+rVV10 without spin, by our plane-wave PAW DFT code. That relaxed each cell's atoms again at its volume, to 0.003 eV/Å, and found its force constants by perturbation theory, at 500 eV and Γ. They were interpolated to 4×4×4 wavevectors, with the long-ranged forces of the Born charges. A mode's diffusivity sums its couplings to the others by the heat flux, and we gave that sum's delta function a Gaussian's standard deviation of 1.4 to 1.5 meV, which is four spacings of the lower half of the modes. The modes have Bose–Einstein statistics, and the structure is frozen at every temperature. Anharmonicity, the long free paths of sound waves, any electrons' heat and a film's interfaces are left out.", "known_error": "It usually reads low, and it failed its check on films. For about 55 bulk oxide glasses at room temperature, it gave a median 0.8 of the measured value, and 0.65 to 1.1 for eight in ten. About a quarter of those were measured as diffusivities, which we multiplied by our own heat capacities. For 19 oxide and nitride films the median was 0.8 too, but that range was 0.5 to 1.6, and it predicted the changes between one laboratory's films no better than assuming none. In–Zn and In–Ga–Zn oxides read 0.45 to 0.75, and no oxide of Hf or Zr could be checked. Other temperatures are nearly unchecked, and the cold values can be much lower still, as Si₃N₄'s was at 100 K.", "numerical_tests": "In tests on three to fourteen oxide cells each, other k-points, a higher cutoff or HSE06 moved the value at 300 K by under 2%. Twice the atoms moved Al₂O₃'s by 2%, and SiO₂'s by −1 ± 8%. VASP's force constants, with our own sum, agreed within 3% in two cells.", "at_300_k_w_per_m_k": 0.849, "its_standard_error_over_the_cells": 0.04, "by_cell_at_300_k_w_per_m_k": {"1": 1.01, "2": 0.829, "3": 0.827, "4": 0.683, "5": 0.831, "6": 0.912}, "thermal_diffusivity_at_300_k_mm2_per_s": 0.484, "by_temperature_w_per_m_k": {"100 K": 0.439, "150 K": 0.599, "200 K": 0.709, "250 K": 0.789, "300 K": 0.849, "400 K": 0.932, "500 K": 0.984, "600 K": 1.02}}, "minimum_thermal_conductivity": {"method": "Cahill and Pohl's formula, for comparison, with the speeds of sound from Voigt's averages of VASP's r²SCAN+rVV10 elastic constants. For those a learned potential proposed how the ions follow a strain.", "known_error": "For about 75 oxides and nitrides, the value at 300 K was a median 1.0 times the measured one, and 0.7 to 1.6 for eight in ten. Such cells' Young's moduli average about a fifth under the measured ones, so the speeds are probably a tenth low.", "longitudinal_and_transverse_speeds_km_per_s": [5.36, 3.17], "at_300_k_w_per_m_k": 0.97, "at_high_temperature_w_per_m_k": 1.1}, "thermodynamics": {"method": "Our harmonic sums over the same r²SCAN+rVV10 modes of our DFT code, at constant volume.", "known_error": "They weren't checked against measurements. They leave out anharmonicity, expansion, the glass transition and the configurational entropy.", "heat_capacity_j_per_g_k": {"100 K": 0.263, "150 K": 0.397, "200 K": 0.509, "250 K": 0.601, "300 K": 0.679, "400 K": 0.796, "500 K": 0.876, "600 K": 0.931}, "vibrational_entropy_at_300_k_j_per_k_and_mole_of_atoms": 15.7, "zero_point_energy_mev_per_atom": 98.7}, "vibrations": {"method": "Our sums over the same harmonic r²SCAN+rVV10 modes and Allen–Feldman diffusivities of our DFT code, with the cells pooled. A participation ratio is 1 where all atoms share a mode's energy equally.", "known_error": "They weren't checked against measurements. In four cells of various glasses, VASP's wavenumbers agreed within about 5 cm⁻¹ (root mean square). So small a cell describes the lowest band poorly, and overstates a localised mode's participation ratio.", "columns": ["per cent of the modes", "their mean diffusivity in mm²/s", "per cent of the conductivity at 300 K", "their mean participation ratio at Γ", "per cent of the infrared intensity at Γ, by the Born charges of every cell"], "by_wavenumber_per_cm": {"0 to 100": [8.1, 0.757, 20.2, 0.29, 0.3], "100 to 200": [12.9, 0.678, 28.1, 0.41, 1.0], "200 to 300": [11.6, 0.56, 19.3, 0.46, 1.1], "300 to 400": [12.6, 0.417, 14.0, 0.46, 3.3], "400 to 500": [11.8, 0.304, 8.4, 0.42, 11.1], "500 to 600": [5.9, 0.259, 3.0, 0.36, 3.7], "600 to 700": [4.7, 0.318, 2.4, 0.36, 2.4], "700 to 800": [6.4, 0.257, 2.1, 0.27, 4.5], "800 to 900": [5.0, 0.119, 0.6, 0.19, 5.5], "900 to 1000": [4.0, 0.083, 0.2, 0.1, 16.3], "1000 to 1100": [8.1, 0.174, 0.8, 0.18, 33.8], "1100 to 1200": [6.8, 0.266, 0.8, 0.2, 13.9], "1200 to 1300": [2.1, 0.209, 0.1, 0.08, 3.0], "1300 to 1400": [0.1, 0.053, 0.0, 0.03, 0.2]}}, "dielectric_response": {"method": "Perturbation theory in r²SCAN+rVV10 by our DFT code, on a shifted 2×2×2 mesh, with the ions' part from the harmonic modes at Γ. One soft mode can dominate that part in a cell, so these are medians over every cell.", "known_error": "These weren't themselves checked against measurements. In 356 oxide cells both constants were a median 2% above those of a method in VASP, whose static constant erred by about 25% against measured oxides. That one was 1.6 to 1.8 times too high for five of nine films with much La or Zr, and only 0.4 to 0.6 of the four highest measured constants, those of Nb₂O₅, SrTa₂O₆, LaLuO₃ and a bismuth borate.", "electronic_dielectric_constant": 2.28, "static_dielectric_constant": 4.81, "mean_born_charges_e": {"O": -1.63, "Si": 3.23, "Zn": 1.92}}, "run_times": ["r²SCAN+rVV10 relaxation, perturbation theory with a field and Allen–Feldman sums in our DFT code, 6 runs (99 to 101 atoms): 394 to 498 s each on 16 vCPUs (AMD EPYC)."]}